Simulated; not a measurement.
{"formula": "KTa(AsO4)2", "space_group": "C2/m", "property": "band gap", "method": {"name": "HSE06, without phonons or spin–orbit coupling, but for the values that name the coupling", "program": "dft"}, "notes": ["The change that spin–orbit coupling makes to the gap is from HSE06 made self-consistent with it.", "Coordinates of k are in the reciprocal axes of the conventional cell."], "structure": {"cell": {"a": 8.63, "b": 5.472, "c": 8.08, "beta": 93.88}, "sites": [["K", "2a", 0, 0, 0], ["Ta", "2c", 0, 0, 0.5], ["As", "4i", 0.3652, 0, 0.7134], ["O", "4i", 0.2227, 0, 0.5561], ["O", "4i", 0.3091, 0, 0.901], ["O", "8j", 0.0232, 0.2518, 0.3273]], "relaxed_in": "r²SCAN", "starting_structure": "a calculated one, made by putting other elements into a structure from the Materials Project or the Crystallography Open Database and relaxing it with the learned potential PET-OMat"}, "values": {"band_gap_eV": 4.62, "gap_type": "indirect", "valence_top_at": "zone-boundary point k = (1, 0, 0)", "conduction_bottom_at": "zone-boundary point k = (1, 0, −0.5)", "least_direct_gap_eV": 4.66, "least_direct_gap_at": "zone-boundary point k = (1, 0, 0)", "band_gap_with_spin_orbit_eV": 4.6, "least_direct_gap_with_spin_orbit_eV": 4.64}, "ground_state": {"method": "r²SCAN", "program": "dft", "energy_above_hull_meV_per_atom": 2, "band_gap_eV": 3.45, "band_gap_with_spin_orbit_eV": 3.43, "magnetic_order": "none"}, "notes_on_the_results": {"on_the_method": {"known_error": "In our tests on 35 oxides of early transition metals to which it gave over 4 eV, HSE06's gap was always wider than the measured one, mostly an edge of absorption, by 1.0 eV on average."}}, "run_times": {"this_property": ["HSE06 single point with band energies, 2 runs (12 atoms): 12 s (18 k-points, bands at 1 k-point) and 13 s (30 k-points, bands at 4 k-points) on 16 vCPUs (Intel Xeon).", "HSE06+SOC single point with band energies (12 atoms, 18 k-points, bands at 1 k-point): 83 s on 16 vCPUs (Intel Xeon).", "Together these used 29 vCPU-minutes."]}}